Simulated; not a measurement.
{"molecule": "SiFBr2", "what": "The cross section and rate for the ionisation of dibromofluorosilyl radical by electrons, with its polarisability, in the gas", "formula": "Br2FSi", "about": "Each species is calculated as one molecule in vacuum, in its lowest form found. Molecules are chosen to fill series, and some have never been made.", "series": ["The ions of MFBr2, in the gas", "The ions of SiBr2X, in the gas", "The ions of SiFX2, in the gas", "The ions of SiFₙBr2, in the gas", "The ions of SiF₃₋ₙBrₙ, in the gas", "The ions of SiFBrₙ, in the gas"], "method": {"structure": "The lowest form found of the neutral, a doublet, from starts that the learned potential OrbMol-v2 proposed. It was relaxed in ωB97X-D3(BJ), in PySCF.", "cross_section": "The binary-encounter-Bethe (BEB) model of Kim and Rudd (Phys. Rev. A 50, 3954), a formula with no fitted constant, on the binding and kinetic energies of Hartree–Fock orbitals from PySCF 2.15.1. Those are in def2-TZVP. The level with the largest share (92%) of the orbital that ωB97X-D3(BJ)'s ion lacks is moved to ωB97M-V's vertical ionisation energy, as is any that lies above that, and the others keep Hartree–Fock's energies, which are often too deep. The rates depend strongly on those levels, so they're rougher than the peak. It's the total over all the ions that a collision gives, but leaves out excitation followed by autoionisation. Orbitals of like energies are listed together. Atoms beyond Ne have that basis uncontracted, and SBKJC core potentials, after Huo and Kim (Chem. Phys. Lett. 319, 576). Ionisation from those cores is left out.", "on_G₀W₀'s_levels": "The same sum, on ωB97X-D3(BJ)'s orbitals in that basis, with their binding energies from PySCF's G₀W₀ (density-fitted, by analytic continuation), and with no level moved. Each estimates a band of the photoelectron spectrum, without spin–orbit coupling, though beyond about 20 eV a real band often breaks up into satellites. Levels that DFT puts deeper than 40 eV only keep DFT's energies, and are marked so. A level's make-up is Löwdin's, in the free atoms' orbitals. Each spin has levels of its own, which only roughly stand for the ion's multiplets.", "dipole_and_polarisability": "ωB97M-V without its VV10 term, in PySCF, with all electrons in x2c-TZVPPall and diffuse functions. The polarisability is the electronic part alone, from the dipole in small static fields."}, "checks_against_measurements": ["On 13 measured peak cross sections of main-group molecules (etchants, CO2 and halides of Si, Ga, Ge and Sn), BEB on Hartree–Fock's levels is off by a mean of 1.54 Å² (20.6%), and it misses the limits that were set beforehand (20% in values, 50% in their differences, and 85% of those with the right sign). Its mean signed error is -9.8%, and its largest is 3.71 Å². Its differences between related molecules are 38% off, and 10 of the 11 that are clearly not zero have the right sign. On those 13, BEB on G₀W₀'s levels is off by 22.7%, and misses the limits too. On 7 more (alcohols, oxides of nitrogen and C2H2), which are too few to judge, the two are off by 12.5% and 20.6%, or 16.1% and 19.5% with a rough value for SiMe4.", "The rates, and the cross sections away from the peak, aren't checked.", "On 240 measured photoelectron bands up to 20 eV, of 50 small closed-shell molecules with no metal (matched in order), G₀W₀ is off by a mean of 0.24 eV (1.6%) and at most 1.0 eV, which passes the limit of 3% that was set beforehand. On 58 measured first bands of closed shells, many with heavy atoms, G₀W₀ is off by a mean of 0.15 eV (1.3%) and at most 0.5 eV, which passes the limit of 3% that was set beforehand. Radicals' aren't checked.", "On 16 measured polarisabilities (of hydrides, halides, three metallocenes and OsO4), ωB97M-V is off by a mean of 0.31 Å³ (3.6%), which passes the limit of 6% that was set beforehand, as do its trends. It had no case like this one, so this counts as unchecked."], "vertical_ionisation_energy_eV": {"ωB97M-V": 9.04, "PBE0-D3(BJ)": 9.19, "r²SCAN-D4": 9.17, "B2GP-PLYP-D3(BJ)": 9.1, "CCSD(T)": 9.09}, "Hartree–Fock_orbitals_[binding_eV,kinetic_eV,electrons]": [[10.1, 20.8, 1, "moved to the ionisation energy"], [11.7, 19.2, 2], [12.0, 18.7, 2], [12.6, 18.0, 3], [13.3, 17.6, 1], [13.7, 22.0, 1], [14.2, 22.0, 1], [16.2, 24.4, 1], [17.1, 28.0, 1], [18.8, 78.0, 3], [19.1, 78.4, 1], [21.0, 68.2, 1], [21.5, 64.0, 1], [28.6, 13.5, 2], [29.3, 12.6, 2], [44.0, 102.4, 2], [716.1, 1013.4, 2]], "BEB_cross_section_Å²": {"10 eV": 0.103, "12 eV": 0.358, "15 eV": 1.83, "20 eV": 4.44, "30 eV": 7.9, "50 eV": 10.5, "70 eV": 10.9, "100 eV": 10.5, "200 eV": 8.12, "500 eV": 4.7, "1000 eV": 2.83}, "its_peak": {"eV": 68, "Å²": 10.9}, "BEB_rate_coefficient_for_Maxwellian_electrons_m³_per_s": {"kT = 2 eV": {"value": 2.9e-16, "with_the_methods'_highest_and_lowest_ionisation_energies": [2.8e-16, 2.9e-16]}, "kT = 3 eV": {"value": 2.4e-15, "with_the_methods'_highest_and_lowest_ionisation_energies": [2.3e-15, 2.4e-15]}, "kT = 5 eV": {"value": 1.6e-14, "with_the_methods'_highest_and_lowest_ionisation_energies": [1.5e-14, 1.6e-14]}, "kT = 10 eV": {"value": 8e-14, "with_the_methods'_highest_and_lowest_ionisation_energies": [7.9e-14, 8e-14]}}, "on_G₀W₀'s_levels": {"G₀W₀_levels_[binding_eV,kinetic_eV,electrons,make-up]": [[9.4, 22.5, 1, "38% Br 4p, 29% Si 3p"], [11.2, 19.7, 2, "99% Br 4p"], [11.5, 19.4, 2, "98% Br 4p"], [12.0, 19.2, 3, "90% Br 4p"], [12.5, 19.2, 1, "80% Br 4p"], [13.1, 27.1, 1, "74% Br 4p"], [13.5, 27.6, 1, "75% Br 4p"], [15.3, 36.9, 1, "46% Br 4p, 29% F 2p"], [15.8, 41.7, 1, "36% Br 4p, 36% F 2p"], [16.6, 72.4, 4, "84% F 2p"], [19.0, 57.3, 2, "60% F 2p"], [24.7, 13.7, 2, "87% Br 4s"], [25.2, 12.9, 2, "81% Br 4s"], [37.8, 102.6, 2, "86% F 2s"], [674.4, 1012.9, 2, "100% F 1s", "DFT's"]], "BEB_cross_section_Å²": {"10 eV": 0.0569, "12 eV": 0.413, "15 eV": 2.15, "20 eV": 5.02, "30 eV": 8.79, "50 eV": 11.6, "70 eV": 12.0, "100 eV": 11.4, "200 eV": 8.85, "500 eV": 5.11, "1000 eV": 3.07}, "its_peak": {"eV": 68, "Å²": 12.0}, "BEB_rate_coefficient_for_Maxwellian_electrons_m³_per_s": {"kT = 2 eV": 3.2e-16, "kT = 3 eV": 2.7e-15, "kT = 5 eV": 1.8e-14, "kT = 10 eV": 8.9e-14}, "agreement": "Its first level, at 9.39 eV, is 4% above ωB97M-V's vertical ionisation energy without its spin–orbit shift. Its peak is 10% above that on Hartree–Fock's levels, and its rate at kT = 3 eV is 13% above theirs."}, "in_ωB97M-V": {"dipole_moment_D": 0.84, "mean_polarisability_Å³": 10.6}, "atoms_in_ωB97X-D3(BJ)_Å": "Si 0.000 0.000 0.000; F -1.011 0.743 0.984; Br -0.183 0.931 -1.986; Br 2.035 0.264 0.796", "run_times": ["ωB97X-D3(BJ) relaxations of a neutral species, with its vibrations, and its single points in four functionals and with spin–orbit coupling, and its ions at that structure, its Hartree–Fock orbitals and its dipole in small fields, in PySCF (4 atoms): 332 s on 4 vCPUs (AMD EPYC).", "ωB97X-D3(BJ) single points of a neutral and its cation, with the neutral's Hartree–Fock orbitals and G0W0 levels, in PySCF (4 atoms): 103 s on 4 vCPUs (AMD EPYC)."]}